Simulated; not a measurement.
{"formula": "Mg3Ga2Se6", "space_group": "R3", "property": "relaxed structure and formation energy", "method": {"name": "r²SCAN+rVV10", "program": "dft", "known_error": "On compounds with a large volume per atom in our tests, it missed measured formation enthalpies by 0.06 eV per atom and volumes by 1.7% on average. Its competing phases and elements may have used any of our builds. Put on one zero, their energies agreed within 0.13 meV per atom in nine of ten, but about one magnetic run in fifty ended in another state."}, "notes": ["A learned potential took the relaxation's first steps, and DFT finished it. No distortion of lower symmetry was looked for, except any that an order of spins or orbitals brings, so the crystal may be unstable against one.", "The hull is built from a list of measured and predicted phases of these elements, in the same method. Most of those were relaxed by a learned potential and then loosely by DFT, which in a few left the potential's cell as it was.", "A label such as Ga1 counts that element's sites, in the structure's order.", "The formation energy is relative to hcp Mg, α-Ga and trigonal Se.", "Our list of phases has no other structure of this formula, so none was compared.", "The gap in r²SCAN+rVV10 is typically 20 to 30% too narrow, by our tests."], "values": {"formation_energy_eV_per_atom": -1.069, "energy_above_hull_meV_per_atom": 55, "cohesive_energy_eV_per_atom": 3.59, "band_gap_eV": 1.83, "gap_is_direct": false, "least_direct_gap_eV": 1.85, "density_g_per_cm3": 3.98, "volume_Å3_per_atom": 26.05, "magnetic_order": "none", "dimensions_of_bonding": 3, "is_polar": true, "nearest_neighbours_Å": {"Ga–Se": 2.42, "Mg–Se": 2.46}, "neighbours": {"Mg": "4 Se (1 at 2.46, 1 at 2.56 and 2 at 2.59 Å) [MgSe₄ tetrahedron, angles 105 to 119°]", "Ga1 and Ga2": "4 Se at 2.42 to 2.44 Å [GaSe₄ tetrahedron]", "Se1 and Se2": "1 Ga at 2.42 to 2.44 Å and 3 Mg at 2.56 to 2.59 Å", "Se3": "3 Mg at 2.46 Å", "Se4": "2 Ga at 2.43 Å and 1 Mg at 2.59 Å"}, "shortest_distances_of_other_pairs_Å": {"Mg–Mg": 3.82, "Mg–Ga": 3.98}, "lowest_mixture_of_other_formulas": [{"formula": "MgGa2Se4", "space_group": "I-4", "share_of_atoms": 0.636, "formation_energy_eV_per_atom": -0.925, "structure_is_by_analogy": true}, {"formula": "MgSe", "space_group": "Fm-3m", "share_of_atoms": 0.364, "formation_energy_eV_per_atom": -1.473, "structure_is_from": "the Materials Project"}], "energy_above_that_mixture_meV_per_atom": 55}, "structure": {"cell": {"a": 7.1, "c": 19.692}, "sites": [["Mg", "9b", 0.0051, 0.3132, 0], ["Ga", "3a", 0, 0, 0.1685], ["Ga", "3a", 0, 0, 0.5043], ["Se", "3a", 0, 0, 0.2913], ["Se", "3a", 0, 0, 0.628], ["Se", "3a", 0, 0, 0.9449], ["Se", "9b", 0.0167, 0.3346, 0.1316]], "relaxed_in": "r²SCAN+rVV10", "before_relaxation": {"source": "a calculated one, made by putting other elements into a structure from the Materials Project or the Crystallography Open Database and relaxing it with the learned potential PET-OMat", "space_group": "R3", "cell": {"a": 7.22, "c": 19.965}, "sites": [["Mg", "9b", 0.0063, 0.3133, 0], ["Ga", "3a", 0, 0, 0.1683], ["Ga", "3a", 0, 0, 0.5046], ["Se", "3a", 0, 0, 0.2916], ["Se", "3a", 0, 0, 0.6287], ["Se", "3a", 0, 0, 0.9461], ["Se", "9b", 0.0179, 0.3348, 0.1316]]}}, "notes_on_the_results": {"notes": ["Through its 4 Se, Mg shares corners with 6 Mg (Mg–Se–Mg 102 to 112°) and 4 Ga. Through its 4 Se, each Ga shares corners with 6 Mg and 3 Ga (Ga–Se–Ga 115°).", "No moments survive from a start with parallel spins.", "The band gap is indirect, from a point near k = (0.16, 0.06, 0) to Γ. At their nearest, the two edges' k-points lie 0.20 Å⁻¹ apart. The least direct gap lies at Γ. Here k is in the reciprocal axes of the conventional cell."]}, "run_times": {"relaxation_and_ground_state": ["The learned potential PET-MAD, first guess at the structure, which DFT may not use (11 atoms): 14 s on 4 vCPUs (AMD EPYC).", "r²SCAN+rVV10 single point, 2 runs (11 atoms): 22 s (50 k-points, spin-polarised) and 34 s (162 k-points) on 4 vCPUs (AMD EPYC).", "r²SCAN+rVV10 relaxation (11 atoms, 50 k-points, 6 steps): 14 s on 16 vCPUs (AMD EPYC).", "r²SCAN+rVV10 single point with band energies (11 atoms, 50 k-points, bands at 41 k-points): 9 s on 16 vCPUs (AMD EPYC).", "r²SCAN+rVV10 single point with band energies (11 atoms, 50 k-points, bands at 18 k-points): 19 s on 4 vCPUs (AMD EPYC).", "Together these used 12 vCPU-minutes."]}}